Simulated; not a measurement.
{"formula": "Sc3Ru2Sn", "space_group": "P4/mmm", "property": "relaxed structure and formation energy", "method": {"name": "r²SCAN", "program": "dft", "known_error": "On alloys and other crystals with few anions or none in our tests, it missed measured formation enthalpies by 0.05 eV per atom and volumes by 1.5% on average. Its competing phases and elements may have used one too. Put on one zero, their energies agreed within 0.13 meV per atom in nine of ten, but about one magnetic run in fifty ended in another state."}, "notes": ["A learned potential took the relaxation's first steps, and DFT finished it. No distortion of lower symmetry was looked for, except any that an order of spins or orbitals brings, so the crystal may be unstable against one.", "The values with spin–orbit coupling rest on a further run, with no atom moved. All the others leave it out.", "The hull is built from a list of measured and predicted phases of these elements, in the same method. Most of those were relaxed by a learned potential and then loosely by DFT, which in a few left the potential's cell as it was.", "In our tests the cohesive energies of 22 transition metals missed by 0.4 eV per atom on average, and a compound carries its elements' errors in proportion.", "The states at the Fermi level are averaged over about 0.1 eV.", "A label such as Sc1 counts that element's sites, in the structure's order.", "The formation energy is relative to hcp Sc (ferromagnetic in r²SCAN, unlike the real metal; the moments lower that metal by about 40 meV per Sc atom), hcp Ru and grey Sn.", "Our list of phases has no other structure of this formula, so none was compared.", "r²SCAN puts grey tin, the reference for Sn, about 0.1 eV per atom too far below white tin, the metal (against the real difference in Mehl et al., arXiv:2010.07168). So a metal's formation energy can be about 0.1 eV too high for each Sn atom, as our fit to measured intermetallics also finds, with a wide scatter. That changes its energy above the hull only where elemental Sn is a competing phase."], "structure": {"cell": {"a": 3.325, "c": 9.876}, "sites": [["Sc", "1a", 0, 0, 0], ["Sc", "2g", 0, 0, 0.304], ["Ru", "2h", 0.5, 0.5, 0.1624], ["Sn", "1d", 0.5, 0.5, 0.5]], "relaxed_in": "r²SCAN", "before_relaxation": {"source": "a calculated one from the Open Quantum Materials Database", "space_group": "P4/mmm", "cell": {"a": 3.329, "c": 9.98}, "sites": [["Sc", "1a", 0, 0, 0], ["Sc", "2g", 0, 0, 0.3029], ["Ru", "2h", 0.5, 0.5, 0.1612], ["Sn", "1d", 0.5, 0.5, 0.5]]}}, "values": {"formation_energy_eV_per_atom": -0.655, "energy_above_hull_meV_per_atom": 2, "cohesive_energy_eV_per_atom": 5.31, "band_gap_eV": 0.0, "states_at_fermi_level_per_eV_per_atom": 0.35, "unenhanced_sommerfeld_coefficient_mJ_per_K2_per_mol_of_atoms": 0.82, "density_g_per_cm3": 6.93, "volume_Å3_per_atom": 18.2, "magnetic_order": "none", "formation_energy_with_spin_orbit_eV_per_atom": -0.653, "band_gap_with_spin_orbit_eV": 0.0, "states_at_fermi_level_with_spin_orbit_per_eV_per_atom": 0.35, "dimensions_of_bonding": 3, "is_polar": false, "nearest_neighbours_Å": {"Sc–Ru": 2.74, "Sc–Sn": 3.05}, "neighbours": {"Sc1": "8 Ru at 2.85 Å and 6 Sc (2 at 3.00 and 4 at 3.33 Å)", "Sc2": "4 Ru at 2.74 Å, 5 Sc (1 at 3.00 and 4 at 3.33 Å) and 4 Sn at 3.05 Å", "Ru": "8 Sc (4 at 2.74 and 4 at 2.85 Å), 5 Ru (1 at 3.21 and 4 at 3.33 Å) and 1 Sn at 3.33 Å", "Sn": "8 Sc at 3.05 Å, 4 Sn at 3.33 Å and 2 Ru at 3.33 Å"}, "lowest_mixture_of_other_formulas": [{"formula": "Sc6Ru5Sn", "space_group": "Immm", "share_of_atoms": 0.696, "formation_energy_eV_per_atom": -0.632, "structure_is_from": "Alexandria"}, {"formula": "Sc5Sn3", "space_group": "P6_3/mcm", "share_of_atoms": 0.174, "formation_energy_eV_per_atom": -0.753, "structure_is_from": "the Materials Project"}, {"formula": "ScRuSn", "space_group": "I4/mmm", "share_of_atoms": 0.13, "formation_energy_eV_per_atom": -0.657, "structure_is_from": "OQMD"}], "energy_above_that_mixture_meV_per_atom": 2}, "notes_on_the_results": {"notes": ["The relaxed crystal is itself among the listed phases, one from OQMD.", "No lower state came from starting with parallel spins."]}, "run_times": {"relaxation_and_ground_state": ["The learned potential PET-MAD, first guess at the structure, which DFT may not use (6 atoms): 16 s on 4 vCPUs (Intel Xeon).", "r²SCAN single point, 5 runs (6 atoms): from 6 s (288 k-points, light settings) to 14 s (864 k-points) on 4 vCPUs, summing to 50 s.", "r²SCAN relaxation (6 atoms, 384 k-points, 5 steps): 15 s on 4 vCPUs (AMD EPYC).", "r²SCAN single point with band energies (6 atoms, 392 k-points, bands at 205 k-points): 18 s on 4 vCPUs (AMD EPYC).", "r²SCAN single point with density of states (6 atoms, 144 k-points, 1,152-point k-mesh for the density of states): 11 s on 4 vCPUs (Intel Xeon).", "r²SCAN+SOC single point with density of states (6 atoms, 144 k-points, 1,152-point k-mesh for the density of states): 12 s on 16 vCPUs (AMD EPYC).", "Together these used 11 vCPU-minutes."]}}